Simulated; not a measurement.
{"formula": "BAs", "space_group": "P6_3mc", "property": "electric field gradients and quadrupole couplings", "method": {"name": "r²SCAN", "program": "dft", "known_error": "In our tests on 74 crystals, 83 quadrupole couplings of various elements lay typically 10% from the measured ones, and within 25% four times in five, though small ones can be far off."}, "notes": ["The gradients are for atoms at rest. Vzz is the tensor's principal value of largest size. A coupling is the size of eQVzz/h, for the isotope's tabulated quadrupole moment Q (Stone, IAEA, INDC(NDS)-0833, 2021).", "The remaining notes are on the crystal's structure and ground state.", "The gap in r²SCAN is typically 20 to 30% too narrow, by our tests."], "caution": "The crystal's structure or ground state is in some doubt; see the notes after the results.", "structure": {"cell": {"a": 3.366, "c": 5.574}, "sites": [["B", "2b", "1/3", "2/3", 0], ["As", "2b", "1/3", "2/3", 0.3742]], "relaxed_in": "r²SCAN", "starting_structure": "a calculated one from the Alexandria database"}, "values": {"sites": {"B": {"Vzz_1e21_V_per_m2": 0.127, "asymmetry": 0.0, "isotope": "11B", "quadrupole_coupling_size_MHz": 0.125, "highest_NQR_line_MHz": 0.062}, "As": {"Vzz_1e21_V_per_m2": 1.29, "asymmetry": 0.0, "Vzz_axis": "along c (towards a neighbouring B)", "isotope": "75As", "quadrupole_coupling_size_MHz": 9.69, "highest_NQR_line_MHz": 4.84}}}, "ground_state": {"method": "r²SCAN", "program": "dft", "energy_above_hull_meV_per_atom": 30, "magnetic_order": "none"}, "notes_on_the_results": {"notes": ["By Löwdin's projections, As's p orbital along the axis of Vzz holds 1.03 electrons, and the two across it 1.04 each on average. These counts move charge from anions to cations, so they compare only between sites with like neighbours, and to about 0.03 electron. In our tests an imbalance of under 0.2 electron followed the gradient poorly.", "The remaining notes are on the crystal's structure and ground state.", "Another structure of this formula, a measured one (COD 9008833) in space group F-43m, lies 12 meV per atom below the crystal."]}, "run_times": {"this_property": ["r²SCAN single point with electric field gradients (4 atoms, 847 k-points): 4 s on 4 vCPUs (AMD EPYC).", "r²SCAN single point (4 atoms, 847 k-points): 3 s on 4 vCPUs (AMD EPYC).", "Together these used 28 vCPU-seconds."]}}